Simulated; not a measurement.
{"formula": "CaPtSbO6", "space_group": "P-31c", "property": "phonon spectrum", "method": {"name": "harmonic phonons by finite displacements in r²SCAN", "program": "The DFT code for the forces and phonopy 4.13 for the interpolation, with our own scripts for the force constants and sums", "known_error": "In our tests on crystals that r²SCAN makes magnetic metals, the highest optical frequency at Γ, without any longitudinal shift, was typically 4% from the measured one and at worst 19% (12 crystals), but it gave a stable ferromagnet (hcp Co) a large imaginary mode in two programs."}, "notes": ["The force constants are from frozen waves at 4 distinct wavevectors, on a superlattice that is at least 10 Å across.", "The electrons are smeared by 0.15 eV, which weakens any anomaly that comes from the Fermi surface.", "The sums over the modes are given whether or not the crystal survives to each temperature, and leave out anharmonicity, thermal expansion, the electrons' part and the spins' part.", "The k-points can move a metal's low modes far: in our tests a denser mesh raised one by half in one metal, and made a large imaginary one real in another.", "The spectrum is that of this magnetic state, and weak moments that the real metal lacks could hide an instability.", "An instability that the Fermi surface causes between the calculated wavevectors could be missed, as could a weak one to a uniform strain.", "The Debye temperature is that of a Debye spectrum with the same mean frequency, and can lie far from the usual one, which rests on the sound waves.", "The dispersion's lines are in the reciprocal axes of the conventional cell, and run from Γ up to the wave that doubles the primitive cell. A point with * is interpolated, which is least sure for the lowest branches, and can make a real mode imaginary.", "The values leave out spin–orbit coupling.", "The remaining notes are on the crystal's structure and ground state.", "Without a U, r²SCAN can turn an insulating oxide or halide with moments into a metal.", "r²SCAN can give a metal moments that are too large, or that the real one lacks, and can choose the wrong order."], "caution": "Some of these results are doubtful; see the notes after them.", "values": {"has_imaginary_modes": false, "highest_frequency_cm-1": 670, "optical_frequencies_at_gamma_cm-1": [65, 65, 88, 151, 152, 181, 181, 185, 185, 199, 203, 203, 209, 220, 220, 266, 266, 272, 272, 272, 274, 299, 303, 303, 313, 313, 321, 443, 443, 455, 455, 529, 531, 531, 538, 539, 539, 563, 563, 566, 566, 594, 603, 605, 627, 642, 642, 643, 643, 660, 663], "frequencies_at_zone_boundary_cm-1": {"A": [44, 44, 44, 44, 62, 62, 152, 152, 187, 187, 187, 187, 205, 205, 207, 207, 207, 207, 269, 269, 269, 269, 270, 270, 308, 308, 308, 308, 312, 312, 449, 449, 449, 449, 534, 534, 535, 535, 535, 535, 564, 564, 564, 564, 596, 596, 618, 618, 642, 642, 642, 642, 661, 661], "M": [65, 71, 75, 94, 95, 115, 135, 151, 162, 168, 176, 180, 196, 199, 200, 202, 213, 227, 235, 236, 246, 253, 258, 260, 285, 292, 304, 312, 332, 341, 458, 466, 494, 496, 502, 505, 517, 517, 538, 541, 572, 577, 582, 585, 595, 597, 600, 609, 634, 635, 643, 643, 658, 663], "L": [73, 73, 81, 81, 103, 103, 146, 146, 172, 172, 175, 175, 184, 184, 208, 208, 218, 218, 240, 240, 246, 246, 272, 272, 279, 279, 307, 307, 337, 337, 462, 462, 496, 496, 502, 502, 517, 517, 540, 540, 574, 574, 586, 586, 588, 588, 610, 610, 634, 634, 643, 643, 661, 661]}, "dispersion_cm-1": {"(ζ, 0, 0)": {"ζ = 0": [0, 0, 0, 65, 65, 88, 151, 152, 181, 181, 185, 185, 199, 203, 203, 209, 220, 220, 266, 266, 271, 271, 272, 274, 299, 303, 303, 313, 313, 321, 443, 443, 455, 455, 529, 531, 531, 538, 539, 539, 563, 563, 566, 566, 594, 603, 605, 627, 642, 642, 643, 643, 660, 663], "ζ = 1/4*": [45, 59, 66, 75, 98, 107, 129, 138, 176, 180, 182, 183, 191, 193, 201, 206, 215, 222, 250, 254, 258, 265, 271, 277, 284, 292, 300, 312, 329, 333, 452, 461, 466, 469, 521, 522, 527, 529, 538, 540, 567, 568, 571, 575, 596, 596, 606, 630, 630, 640, 643, 643, 659, 661], "ζ = 1/2": [65, 71, 75, 94, 95, 115, 135, 151, 162, 168, 176, 180, 196, 199, 200, 202, 213, 227, 235, 236, 246, 253, 258, 260, 285, 292, 304, 312, 332, 341, 458, 466, 494, 496, 502, 505, 517, 517, 538, 541, 572, 577, 582, 585, 595, 597, 600, 609, 634, 635, 643, 643, 658, 663]}, "(ζ, ζ, 0)": {"ζ = 0": [0, 0, 0, 65, 65, 88, 151, 152, 181, 181, 185, 185, 199, 203, 203, 209, 220, 220, 266, 266, 271, 271, 272, 274, 299, 303, 303, 313, 313, 321, 443, 443, 455, 455, 529, 531, 531, 538, 539, 539, 563, 563, 566, 566, 594, 603, 605, 627, 642, 642, 643, 643, 660, 663], "ζ = 1/3*": [80, 86, 91, 91, 99, 99, 144, 144, 156, 156, 178, 197, 197, 202, 203, 206, 206, 214, 240, 240, 250, 250, 261, 269, 280, 280, 298, 298, 333, 346, 456, 465, 499, 499, 507, 507, 523, 523, 528, 528, 573, 573, 588, 588, 589, 600, 600, 610, 634, 634, 644, 644, 657, 665], "ζ = 1/2": [65, 71, 75, 94, 95, 115, 135, 151, 162, 168, 176, 180, 196, 199, 200, 202, 213, 227, 235, 236, 246, 253, 258, 260, 285, 292, 304, 312, 332, 341, 458, 466, 494, 496, 502, 505, 517, 517, 538, 541, 572, 577, 582, 585, 595, 597, 600, 609, 634, 635, 643, 643, 658, 663]}, "(0, 0, ζ)": {"ζ = 0": [0, 0, 0, 65, 65, 88, 151, 152, 181, 181, 185, 185, 199, 203, 203, 209, 220, 220, 266, 266, 271, 271, 272, 274, 299, 303, 303, 313, 313, 321, 443, 443, 455, 455, 529, 531, 531, 538, 539, 539, 563, 563, 566, 566, 594, 603, 605, 627, 642, 642, 643, 643, 660, 663], "ζ = 1/4*": [23, 23, 33, 59, 59, 81, 152, 152, 183, 183, 187, 187, 201, 203, 203, 208, 216, 216, 267, 267, 271, 271, 271, 273, 304, 305, 305, 312, 312, 319, 445, 445, 454, 454, 531, 533, 533, 537, 538, 538, 564, 564, 565, 565, 595, 599, 610, 624, 642, 642, 643, 643, 660, 662], "ζ = 1/2": [44, 44, 44, 44, 62, 62, 152, 152, 187, 187, 187, 187, 205, 205, 207, 207, 207, 207, 269, 269, 269, 269, 270, 270, 308, 308, 308, 308, 312, 312, 449, 449, 449, 449, 534, 534, 535, 535, 535, 535, 564, 564, 564, 564, 596, 596, 618, 618, 642, 642, 642, 642, 661, 661]}}, "density_of_states": {"bin_width_cm-1": 40, "percent_of_modes": [0, 6, 4, 4, 11, 9, 11, 7, 4, 0, 0, 5, 5, 8, 11, 7, 8]}, "mean_frequency_cm-1": 365, "mean_frequency_by_element_cm-1": {"Ca": 196, "Pt": 198, "Sb": 204, "O": 448}, "debye_temperature_of_the_mean_frequency_K": 700, "widest_gap_cm-1": 93, "branch_groups": [{"branches": 30, "range_cm-1": [0, 350], "kinetic_energy_percent": {"O": 44, "Ca": 20, "Sb": 18, "Pt": 18}}, {"branches": 10, "range_cm-1": [443, 541], "kinetic_energy_percent": {"O": 95}}, {"branches": 14, "range_cm-1": [563, 670], "kinetic_energy_percent": {"O": 94}}], "zero_point_energy_meV_per_atom": 67.9, "vibrational_free_energy_meV_per_atom": {"50 K": 68, "100 K": 66, "200 K": 57, "298 K": 41, "600 K": -44, "1000 K": -212}, "vibrational_entropy_J_per_K_mol_atoms": {"50 K": 1.4, "100 K": 4.8, "200 K": 12.4, "298 K": 19.1, "600 K": 34.0, "1000 K": 46.1}, "isochoric_heat_capacity_J_per_K_mol_atoms": {"50 K": 2.8, "100 K": 7.6, "200 K": 14.7, "298 K": 18.8, "600 K": 23.1, "1000 K": 24.2}, "isochoric_specific_heat_at_298_K_J_per_g_K": 0.374, "mean_on_site_force_constant_N_per_m": {"Ca": 98, "Pt": 730, "Sb": 438, "O": 216}, "rms_displacement_along_one_axis_at_298_K_Å": {"Ca": 0.084, "Pt": 0.063, "Sb": 0.069, "O": 0.087}, "rms_displacement_along_one_axis_at_0_K_Å": {"Ca": 0.049, "Pt": 0.027, "Sb": 0.032, "O": 0.056}, "rms_displacement_by_axis_at_298_K_Å": {"Ca": {"c": 0.079, "perpendicular to c": 0.086}, "Pt": {"c": 0.072, "perpendicular to c": 0.058}, "Sb": {"c": 0.078, "perpendicular to c": 0.064}, "O": {"c": 0.093, "perpendicular to c": 0.083}}}, "structure": {"cell": {"a": 5.244, "c": 9.932}, "sites": [["Ca", "2b", 0, 0, 0], ["Pt", "2c", "1/3", "2/3", 0.25], ["Sb", "2d", "2/3", "1/3", 0.25], ["O", "12i", 0.0025, 0.3634, 0.1423]], "relaxed_in": "r²SCAN", "starting_structure": "a calculated one from the Alexandria database"}, "ground_state": {"method": "r²SCAN", "program": "dft", "energy_above_hull_meV_per_atom": 59, "magnetic_order": "ferromagnetic"}, "notes_on_the_results": {"notes": ["The zone's boundary is listed only where a wave doubles the cell. The softest mode there has 45% of its kinetic energy on Pt, 29% on Sb and 21% on O, and moves the atoms mostly perpendicular to c.", "It's calculated as a metal, without LO–TO splitting, so if the real crystal has a gap, the top of each band of modes may be too low.", "The forces are those of its calculated ferromagnetic order at 0 K.", "The remaining notes are on the crystal's structure and ground state.", "The Pt ions lie on a symmetry axis and, by a rough count from the net moment, may have their d level partly filled. Uniform strains that split it led to no clearly lower state, but no run started from a Jahn–Teller distortion that alternates from ion to ion. So r²SCAN could have missed a gap that needs such a distortion, or an order of the orbitals or charges.", "Spin–orbit coupling takes the ground state's density of states at the Fermi level from 0.49 to 0.60 per eV per atom."]}, "run_times": {"this_property": ["r²SCAN single point, 48 runs (spin-polarised): from 18 s (18 atoms, 192 k-points) to 98 s (36 atoms, 96 k-points) on 16 vCPUs (AMD EPYC), summing to 59 min.", "phonopy, phonon spectrum and thermal properties from given force constants (18 atoms): 3 s on 4 vCPUs (AMD EPYC).", "phonopy, phonon density of states from given force constants (18 atoms): 2 s on 4 vCPUs (AMD EPYC).", "phonopy, phonon dispersion from given force constants (18 atoms): 2 s on 4 vCPUs (AMD EPYC).", "Together these used 16 vCPU-hours."]}}